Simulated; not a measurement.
{"property": "adsorption energy", "adsorbate": "W(CO)6", "adsorbate_name": "hexacarbonyltungsten", "adsorbate_formula": "C6O6W", "surface": "bare TiN(100)", "series": ["Adsorption of the metal carbonyls on bare TiN(100), changing the metal", "Adsorption of compounds of W on bare TiN(100), changing the ligands", "Adsorption of W(CO)6 on the metals, nitrides and oxides that meet in selective deposition, changing the surface"], "definition": "The energy of the slab with one adsorbate, less those of the relaxed clean slab and the free adsorbate, so that a negative one means binding. It has no zero-point, thermal or spin–orbit term.", "method": "Plane-wave PAW DFT, with a dipole correction and Gaussian smearing of 0.2 eV, extrapolated to none. r²SCAN+rVV10 relaxed the slabs at a cutoff of 570 eV with a shifted 2×2 mesh, and their energies are single points with a Γ-centred 3×3 mesh. rev-vdW-DF2 and vdW-DF2 each relaxed the lowest structure and its references again, with no search of its own (so a looser form may be lower in it) and with the slab scaled to its own lattice, at 510 eV (570 for vdW-DF2). The free adsorbate is in a box, at Γ with 0.01 eV of smearing, relaxed from a conformer that the learned potential OrbMol chose. The DFT code's cutoffs are the middle of a smooth edge, and its single points have its search for lower electronic states. The slab's runs have no spin, and that with the adsorbate was tested for a magnetic state.", "slab": "The slab was cut from the bulk crystal, with 4 atomic layers. The lowest 2 are held at the bulk's places. Its cell has 52 Ti and 52 N, and one adsorbate on one side, which is 0.86 per nm².", "search": "The learned potential PET-MAD with D3 and another learned potential proposed poses from 240 starts and 64 further moves. DFT took a few steps in 10 trials, and went on to relax 3. The search was for the whole molecule, and didn't look for its reactions, whose products may lie much lower. Starts were put in contact, so a barrier may lie between the gas and a structure here.", "known_errors": "Against 5 measured energies of small molecules on RuO₂, IrO₂ and TiN, r²SCAN+rVV10 failed our check. It missed them by 0.47 eV on average (41% of their mean), mostly binding too strongly. The other methods' errors in the energies were 31% in rev-vdW-DF2, 17% in vdW-DF2 and 36% in RPBE. None of those adsorbates had W. Against the RPA on its own structures, on Cu, Ru, Mo and TiN, r²SCAN+rVV10 bound molecules more strongly by 0.42 eV on average (44%, in 38 cases), and atoms and radicals by 0.45 eV (12%, in 17). rev-vdW-DF2 did so by 21% and 13%. In 70 random cases, two searches that were at least as thorough as this one differed by over 0.05 eV in five (by up to 1.2 eV, or about 50%), and in a sixth only one of them found a minimum with the molecule whole. So a lower structure is missed in a few per cent or more. In 25 cases, 1.3 to 2 times the area moved the energy by 0.02 eV on average (1%), and 0.19 at most. On ten metallic faces two more held layers moved CO's and O's energies by 0.06 eV on average (2%), and by 0.13 at most. ", "adsorption_energy_eV": {"r²SCAN+rVV10": -1.7, "rev-vdW-DF2": -1.14, "vdW-DF2": -0.86}, "agreement": "The 3 functionals agree on the sign. They span 0.84 eV, or 49% of r²SCAN+rVV10's value.", "log10_of_the_desorption_rate_per_s": {"about": "Only an estimate, which takes the binding energy for the barrier. Its prefactor of 1e16 per second is assumed, and could be off by two or three powers of ten. Each 0.1 eV of error in the energy is about another, and r²SCAN+rVV10 mostly binds too strongly, so the true rate is probably higher, and may lie outside the range. A reaction may come first.", "150 °C": {"r²SCAN+rVV10": -4, "range_over_the_functionals": [-4, 6]}, "300 °C": {"r²SCAN+rVV10": 1, "range_over_the_functionals": [1, 8]}}, "in_r²SCAN+rVV10": {"geometry": {"about": "A bond here is a distance within 0.4 Å of the sum of two covalent radii, or 0.3 Å with H.", "binding": "1 of its C is bonded to 1 Ti of the surface; 4 of its O are each bonded to 1 Ti of the surface.", "bonds_to_the_surface": {"adsorbate C (which had bonds to 1 O and 1 W) to surface Ti (which had 5 N among its neighbours)": {"ang": [2.13], "bond_index_ICOBI": [0.66]}, "adsorbate O (which had bonds to 1 C) to surface Ti (which had 5 N among its neighbours)": {"ang": [2.1, 2.25, 2.45, 2.46], "bond_index_ICOBI": [0.35, 0.21, 0.15, 0.14]}}, "height_of_its_lowest_C_over_the_outermost_N_and_Ti_ang": 1.93, "its_most_changed_bonds_free_and_adsorbed_ang": {"W–C": [[2.048, 2.23], [2.048, 1.972], [2.048, 2.009], [2.048, 2.01]], "C–O": [[1.142, 1.238], [1.142, 1.177], [1.142, 1.169], [1.142, 1.169]]}, "angles_free_and_adsorbed_deg": {"at its bonded C": [[179.9], [126.9]]}, "largest_move_in_the_slab_but_for_H_ang": {"Ti": 0.26}, "shortest_distance_to_its_periodic_images_ang": 6.68}, "parts_of_the_energy_eV": {"straining_the_slab": 0.92, "straining_the_adsorbate": 2.01, "joining_the_two_in_those_shapes": -4.63}, "rVV10's_term_within_the_whole_eV": -0.74, "bader_charges_e": {"net_on_the_adsorbate's_atoms": -1.32, "at_its_closest_bonds_before_and_after": {"adsorbate C (which had bonds to 1 O and 1 W)": [0.9, 0.39], "adsorbate O (which had bonds to 1 C)": [-1.17, -1.25], "surface Ti (which had 5 N among its neighbours)": [1.84, 1.84]}}, "dipole_of_the_free_adsorbate_debye": 0.0, "work_function_clean_and_covered_eV": [2.78, 3.85], "d_band_centre_of_the_clean_site_from_the_fermi_level_eV": {"Ti": 0.83}, "other_relaxed_structures": [{"binding": "3 of its O are each bonded to 1 Ti of the surface; 1 of its C is bonded to 1 N of the surface; its W is bonded to 1 Ti of the surface.", "closest_bonds": ["adsorbate O (which had bonds to 1 C) to surface Ti (which had 5 N among its neighbours), 2.04 Å", "adsorbate C (which had bonds to 1 O and 1 W) to surface N (which had bonds to 5 Ti), 1.39 Å"], "energy_from_the_same_zero_eV": -1.46}], "structure": {"about": "In Å, from the slab's nearest atom, with z along the outward normal.", "cell_ang": [[10.77, 0.0, 0.0], [0.0, 10.77, 0.0], [0.0, 0.0, 27.0]], "adsorbate": ["W -1.82 -2.74 3.56", "C -2.80 -4.20 2.66", "O -3.40 -5.10 2.20", "C -3.37 -1.58 3.02", "O -4.16 -0.96 2.42", "C -0.99 -1.48 1.91", "O -0.31 -0.45 2.03", "C -2.36 -3.56 5.33", "O -2.66 -4.02 6.33", "C -0.16 -3.72 3.01", "O 0.72 -4.21 2.41", "C -0.85 -1.29 4.69", "O -0.31 -0.49 5.30"], "nearest_atoms_of_the_slab": ["Ti 0.00 0.00 0.00", "Ti -1.66 -2.49 0.16", "Ti -3.35 -5.02 -0.05", "Ti 0.82 -4.21 -0.04", "Ti -4.20 -0.86 -0.04", "N -2.15 -0.40 -0.05", "N 0.45 -2.14 -0.05", "N -2.93 -7.09 0.02", "N -5.43 -5.43 0.02", "N -3.78 -2.94 0.02", "N -1.26 -4.62 0.02", "N 1.22 -6.27 0.03", "N -6.25 -1.28 0.03", "N -0.44 2.04 0.04", "N 2.05 0.38 0.04", "N 2.88 -3.78 0.04", "N -4.60 1.21 0.04", "Ti -5.00 -7.50 -0.11", "Ti -2.52 1.62 -0.11", "Ti 2.46 -1.70 -0.11", "Ti -0.86 -6.68 -0.11", "Ti -5.83 -3.36 -0.10"]}}, "as_the_other_functionals_relaxed_it": {"rev-vdW-DF2": {"lattice_longer_by_percent": 0.1, "bond_from_its_C_to_Ti_ang": 2.17}, "vdW-DF2": {"lattice_longer_by_percent": 2.5, "binding": "1 of its C is bonded to 1 Ti of the surface; 3 of its O are each bonded to 1 Ti of the surface.", "bond_from_its_C_to_Ti_ang": 2.22}}, "orbital_levels_from_the_vacuum_eV": {"about": "An empty level within 1.2 eV of the vacuum is left out.", "r²SCAN+rVV10": {"free_adsorbate": {"highest_filled": -6.6, "lowest_empty": -2.74}}}, "runs_below": "They are those on the slab with its adsorbate, and any that ran out of memory. The references' had like inputs, and are left out with their warnings. The first steps were stopped after six on purpose, which the DFT code can call a failure.", "run_times": ["relaxations with a learned potential, and not DFT (117 atoms): 18 s on one shared H100.", "search for poses with the learned potential PET-MAD-S 1.6.0 and D3 (117 atoms): 1,615 s on 16 vCPUs (AMD EPYC).", "r²SCAN+rVV10 first steps from several poses in the DFT code, 3 runs (117 atoms): 590 to 1,506 s each on 8 vCPUs (AMD EPYC).", "r²SCAN+rVV10 relaxation, 3 runs (117 atoms): 330 to 508 s each on 8 vCPUs (AMD EPYC, Intel Xeon).", "r²SCAN+rVV10 single point, 2 runs (117 atoms): 364 to 1,203 s each on 16 vCPUs (AMD EPYC).", "run in the DFT code that needed more memory: 362 s on 8 vCPUs (AMD EPYC).", "rev-vdW-DF2 relaxation (117 atoms): 242 s on 8 vCPUs (AMD EPYC).", "rev-vdW-DF2 single point (117 atoms): 93 s on 16 vCPUs (AMD EPYC).", "vdW-DF2 relaxation (117 atoms): 837 s on 8 vCPUs (AMD EPYC).", "vdW-DF2 single point (117 atoms): 120 s on 16 vCPUs (AMD EPYC)."]}